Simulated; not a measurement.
{"title": "SiH₄(g) → SiH₃* + H*, at two neighbouring top atoms (bare Si and bare Si) on otherwise H-covered Si(111)", "sort": "dissociative adsorption", "process": "epitaxy on Si from the vapour, or its doping, pretreatment or contamination", "equation": "SiH₄(g) → SiH₃* + H*", "surface": "H-covered Si(111): unreconstructed. Each dangling bond bears H, except at the reacting site. The site is two neighbouring top atoms (Si and Si), which are bare. What it costs to uncover a site isn't counted. In the equation, * marks a group on the surface.", "molecules": ["silane"], "series": [{"series": "dissociative adsorption, as the face changes (reaction: SiH₄(g) → SiH₃* + H*; crystal: Si; cover of the other sites: H)", "what_changes": "the face", "here": "(111), at two neighbouring top atoms (bare Si and bare Si)"}, {"series": "dissociative adsorption, as the reaction changes (crystal: Si; face: (111); cover of the other sites: H; at two neighbouring top atoms (bare Si and bare Si))", "what_changes": "the reaction", "here": "SiH₄(g) → SiH₃* + H*"}], "method": {"slab": "The slab has 8 atomic layers, and was built at the bulk's r²SCAN+rVV10 lattice constants. Its lowest two layers are held, as is the underside's ending of H. The top's reconstruction and cover were chosen, and weren't tested against others. For this record DFT relaxed all but the 27 held atoms of the slab's 88 (Si₇₂H₁₆), in a periodic cell of 11.53 by 11.53 Å at 120° (1.15 nm²) that is 30 Å high.", "dft": "Plane-wave PAW DFT in our DFT code, with a cutoff of 510 eV (around which the plane waves fade out), a 2×2 mesh of k-points shifted from Γ by 0.5 and 0.5 of a step, Gaussian smearing of 0.02 eV and a dipole correction. Each gas is one molecule in a box, at the same cutoff. Structures were converged on r²SCAN+rVV10's own forces, to 0.03 eV/Å unless a doubt says otherwise, by our optimiser, in which a learned potential only chooses the next point. Each energy is then a single point with a search for lower electronic states, magnetic ones included. The values in HSE06-D3(BJ), rev-vdW-DF2 and RPBE are such single points on r²SCAN+rVV10's structures, and not those methods' own minima or saddles. RPBE has no dispersion term, so can put a state that dispersion binds, as it does a large adsorbed molecule, far too high.", "search": "Paths were searched with the potential PET-MAD (PET-MAD-S 1.6, learned from r²SCAN without spin), with D3(BJ) added. From 2 choices of reacting atoms it relaxed 96 poses with the bonds half made, tried to climb from 3 of them to saddles, and drove the bonds from 10 other starts, and found 10 paths, repeats included. One of the lowest paths was then tried in DFT. Each saddle has a negative curvature in DFT, and was followed down on both sides. A lower path, or another reaction altogether, may exist. Any barrier between the gas and the path's start wasn't searched for in DFT.", "zero_point_terms": "They are harmonic, from the vibrations of 12 atoms at and around the reacting bonds, with all the others held. Each is for r²SCAN+rVV10's own states, and needn't suit a method whose value is between others."}, "known_errors": ["This sort of step missed our check against measurements. Against 3 measured activation energies of hydrides' and HCl's sticking on Si(001) and Ge(001), with zero-point terms added and the lowest of our mechanisms for each, r²SCAN+rVV10 was off by 0.33 eV on average (98% of their mean size), and too low in each. On the same structures the error was 0.26 eV (77%) in HSE06-D3(BJ), 0.21 eV (62%) in rev-vdW-DF2, 0.19 eV (57%) in RPBE. An apparent activation energy of sticking is only a rough measure of the saddle's energy from the gas.", "In 94 random steps of this kind, a second search with two to four times the tries found a path more than 0.1 eV lower, or one with no barrier, in 6, where barriers averaged 1.0 eV. Six slower ones hadn't ended, and neither search can find a mechanism that wasn't among its routes.", "On our structures, mostly of non-metals, VASP's single points repeated 133 of r²SCAN+rVV10's barriers to 0.008 eV on average (1% of their mean size), and 159 reaction energies to 0.012 eV (1%). A finer k-mesh moved such values by under 0.01 eV on average (under 1%), and by 0.17 eV at most.", "Energies are electronic ones, extrapolated to no smearing, with no zero-point, thermal or entropy terms and no spin–orbit coupling. They hold for this slab and coverage, and the slab's size wasn't varied for this case."], "reacting_bonds": {"site_and_mechanism": "SiH₃ goes to a surface Si atom and H to the other", "bonds_to_form": ["Si89–Si5", "H90–Si1"], "bonds_to_break": ["Si89–H90"]}, "outcome": "One saddle was found on the path.", "values": [{"quantity": "barrier", "definition": "The energy of the saddle less that of the adsorbed complex. The path itself starts 0.11 eV above the latter, and no barrier between those two was calculated. In rev-vdW-DF2 and RPBE, another of the path's saddles or minima gives a larger value, which is the one given.", "eV": {"r²SCAN+rVV10": 0.17, "HSE06-D3(BJ)": 0.18, "rev-vdW-DF2": 0.08, "RPBE": 0.1}, "agreement": "The slab's 3 methods with dispersion span 0.10 eV, or 59% of r²SCAN+rVV10's value.", "zero_point_term_to_add_eV": {"r²SCAN+rVV10": -0.03}}, {"quantity": "saddle's energy from the gas", "definition": "The energy of the saddle less that of the reactants apart. It's negative where the saddle lies below the gas's level.", "eV": {"r²SCAN+rVV10": -0.03, "HSE06-D3(BJ)": -0.14, "rev-vdW-DF2": -0.27, "RPBE": 0.19}, "agreement": "The slab's 3 methods with dispersion agree on the sign, and span 0.24 eV.", "zero_point_term_to_add_eV": {"r²SCAN+rVV10": -0.01}}, {"quantity": "reverse barrier", "definition": "The energy of the saddle less that of the path's end.", "eV": {"r²SCAN+rVV10": 2.47, "HSE06-D3(BJ)": 2.5, "rev-vdW-DF2": 2.24, "RPBE": 2.24}, "agreement": "The slab's 3 methods with dispersion span 0.26 eV, or 11% of r²SCAN+rVV10's value.", "zero_point_term_to_add_eV": {"r²SCAN+rVV10": -0.06}}, {"quantity": "largest rise", "definition": "Each method's own largest rise from one state to a later one, between the reactants and the products, among the states that it calculated. In r²SCAN+rVV10 it's from the adsorbed complex to the saddle.", "eV": {"r²SCAN+rVV10": 0.17, "HSE06-D3(BJ)": 0.18, "rev-vdW-DF2": 0.08, "RPBE": 0.19}, "agreement": "The slab's 3 methods with dispersion span 0.10 eV, or 59% of r²SCAN+rVV10's value.", "zero_point_term_to_add_eV": {"r²SCAN+rVV10": -0.03}}, {"quantity": "adsorption energy", "definition": "The energy of the adsorbed complex less that of the reactants apart. It's negative where the gas binds, before it reacts. Only places near the reacting sites were searched.", "eV": {"r²SCAN+rVV10": -0.2, "HSE06-D3(BJ)": -0.32, "rev-vdW-DF2": -0.24, "RPBE": 0.11}, "agreement": "The slab's 3 methods with dispersion agree on the sign, and span 0.12 eV, or 60% of r²SCAN+rVV10's value. RPBE, without dispersion, has the opposite sign to r²SCAN+rVV10.", "zero_point_term_to_add_eV": {"r²SCAN+rVV10": 0.02}}, {"quantity": "reaction energy", "definition": "The energy of the path's end less that of the reactants apart. It's negative where the step releases energy. The product is the minimum in which this path ends, and may not be the lowest.", "eV": {"r²SCAN+rVV10": -2.5, "HSE06-D3(BJ)": -2.63, "rev-vdW-DF2": -2.51, "RPBE": -2.06}, "agreement": "The slab's 3 methods with dispersion agree on the sign, and span 0.13 eV, or 5% of r²SCAN+rVV10's value. RPBE, without dispersion, has the same sign as r²SCAN+rVV10.", "zero_point_term_to_add_eV": {"r²SCAN+rVV10": 0.05}}], "rate_constants": {"about": "log₁₀ of rates in s⁻¹ over one saddle at one site, by harmonic transition-state theory. Each takes its method's energies, and r²SCAN+rVV10's quantum vibrations of the atoms that the zero-point terms cover, with those under 50 cm⁻¹ raised to that. The spread is that of the methods with dispersion. It isn't the whole error, since tunnelling, other paths, anharmonic motion and the other atoms' entropy are left out. None is given where a barrier is too low for the theory, or from a molecule that the method binds by under 3kT. They haven't been checked against measurements, and aren't rates of growth or etching.", "tables": [{"of": "From the gas over the saddle. It's for a free site and an ideal gas at 1 Torr, and holds while adsorbed molecules mostly desorb again. None is given where they would mostly fill the site.", "rates": [{"celsius": 400, "log10_per_second": {"r²SCAN+rVV10": 3.0, "HSE06-D3(BJ)": 3.8, "rev-vdW-DF2": 4.8, "RPBE": 1.4}, "spread_in_decades": 1.8}, {"celsius": 600, "log10_per_second": {"r²SCAN+rVV10": 3.1, "HSE06-D3(BJ)": 3.8, "rev-vdW-DF2": 4.5, "RPBE": 1.9}, "spread_in_decades": 1.4}, {"celsius": 800, "log10_per_second": {"r²SCAN+rVV10": 3.2, "HSE06-D3(BJ)": 3.7, "rev-vdW-DF2": 4.4, "RPBE": 2.2}, "spread_in_decades": 1.2}, {"celsius": 1000, "log10_per_second": {"r²SCAN+rVV10": 3.4, "HSE06-D3(BJ)": 3.8, "rev-vdW-DF2": 4.3, "RPBE": 2.5}, "spread_in_decades": 0.9}]}, {"of": "From the adsorbed complex over the saddle. The molecule can desorb instead, so this doesn't rank gases by how readily they react. In rev-vdW-DF2 another saddle or minimum gives a larger rise, so there the step is probably slower.", "rates": [{"celsius": 400, "log10_per_second": {"r²SCAN+rVV10": 10.1, "HSE06-D3(BJ)": 10.0, "rev-vdW-DF2": null, "RPBE": null}}, {"celsius": 600, "log10_per_second": {"r²SCAN+rVV10": null, "HSE06-D3(BJ)": 10.3, "rev-vdW-DF2": null, "RPBE": null}}, {"celsius": 800, "log10_per_second": {"r²SCAN+rVV10": null, "HSE06-D3(BJ)": 10.5, "rev-vdW-DF2": null, "RPBE": null}}]}, {"of": "Backwards from the path's end over the saddle.", "rates": [{"celsius": 400, "log10_per_second": {"r²SCAN+rVV10": -5.3, "HSE06-D3(BJ)": -5.5, "rev-vdW-DF2": -3.6, "RPBE": -3.6}, "spread_in_decades": 1.9}, {"celsius": 600, "log10_per_second": {"r²SCAN+rVV10": -1.1, "HSE06-D3(BJ)": -1.3, "rev-vdW-DF2": 0.2, "RPBE": 0.2}, "spread_in_decades": 1.5}, {"celsius": 800, "log10_per_second": {"r²SCAN+rVV10": 1.5, "HSE06-D3(BJ)": 1.4, "rev-vdW-DF2": 2.6, "RPBE": 2.5}, "spread_in_decades": 1.2}, {"celsius": 1000, "log10_per_second": {"r²SCAN+rVV10": 3.3, "HSE06-D3(BJ)": 3.2, "rev-vdW-DF2": 4.2, "RPBE": 4.2}, "spread_in_decades": 1.0}]}]}, "notes": ["HSE06-D3(BJ)'s values are less sure, since the program warned of the path's start and the saddle (dispersion reference change)."], "states": {"about": "All of these are r²SCAN+rVV10's, unless a key names another method. An atom's number is its place in the cell, and a bonded neighbour is any atom within about 1.3 times the sum of the covalent radii, which at a saddle can be a mere contact. Energies count from the surface before the step, with any arriving gas far away. An imaginary wavenumber is from DFT's curvature along a direction that the optimiser's model gave, so its size is a lower limit. Stiff vibrations are the harmonic ones above 1300 cm⁻¹, of the atoms around the reacting bonds alone. Bader's charges are left out where their basins were doubtful, and on a slab with covalent bonds between like atoms, where their signs can mislead. Löwdin's are on another scale, and are too positive by the electrons that their orbitals miss, as their mean shows. Atoms' moments are Hirshfeld's. A slab's gap and edges are those of the whole thin slab at its k-points, surface states and underside included, so they aren't the material's own. Those points omit Γ, so they can overstate even the slab's gap, and serve only to compare states. Where a molecule has no bound empty level, its LUMO is a state of its box. The dipole is the whole cell's, and is positive where its positive end is on top.", "in_order": [{"state": "the surface before the step", "is": "a minimum", "bonded_neighbours_Å": {"Si1": "Si10 2.33, Si14 2.33, Si13 2.33", "Si5": "Si18 2.33, Si14 2.33, Si17 2.33"}, "loewdin_charges_e": {"Si1": 0.03, "Si5": 0.03, "mean of all atoms": 0.04}, "moments_muB": {"cell": 0.0, "Si1": -0.58, "Si5": 0.58}, "gap_eV": {"r²SCAN+rVV10": 1.05, "HSE06-D3(BJ)": 1.42}, "band_edges_from_the_vacuum_eV": {"r²SCAN+rVV10": {"highest_filled": -5.02, "lowest_empty": -3.98}, "HSE06-D3(BJ)": {"highest_filled": -5.24, "lowest_empty": -3.82}}, "dipole_e_Å": -0.02}, {"state": "the arriving gas", "is": "a molecule of SiH₄", "lengths_Å": {"Si89–H90": 1.48}, "stiff_vibrations_per_cm": [2237, 2242, 2243, 2244], "bonded_neighbours_Å": {"Si89": "H92 1.48, H91 1.48, H90 1.48, H93 1.48", "H90": "Si89 1.48"}, "loewdin_charges_e": {"Si89": 0.56, "H90": -0.08, "mean of all atoms": 0.05}, "homo_lumo_gap_eV": {"r²SCAN+rVV10": 8.81, "HSE06-D3(BJ)": 9.0}}, {"state": "the adsorbed complex", "is": "a minimum off the path, the lowest that was found with the gas whole, which may lie at another site", "energy_eV": -0.2, "lengths_Å": {"Si89–H90": 1.49, "Si89–Si5": 3.54, "H90–Si1": 3.01}, "stiff_vibrations_per_cm": [2180, 2213, 2227, 2232], "bonded_neighbours_Å": {"Si1": "Si10 2.32, Si14 2.32, Si13 2.33", "Si5": "Si18 2.32, Si14 2.32, Si17 2.33", "Si89": "H91 1.48, H92 1.48, H93 1.49, H90 1.49", "H90": "Si89 1.49"}, "loewdin_charges_e": {"Si1": 0.03, "Si5": 0.03, "Si89": 0.53, "H90": -0.1, "mean of all atoms": 0.04}, "moments_muB": {"cell": 0.0, "Si1": -0.55, "Si5": 0.52}, "gap_eV": {"r²SCAN+rVV10": 1.06, "HSE06-D3(BJ)": 1.43}, "dipole_e_Å": -0.01}, {"state": "the path's start", "is": "a minimum", "energy_eV": -0.09, "lengths_Å": {"Si89–Si5": 4.21, "H90–Si1": 1.81, "Si89–H90": 1.55}, "stiff_vibrations_per_cm": [1924, 2247, 2279, 2296], "bonded_neighbours_Å": {"Si1": "H90 1.81, Si14 2.33, Si13 2.34, Si10 2.34", "Si5": "Si14 2.36, Si17 2.37, Si18 2.37", "Si89": "H91 1.47, H93 1.47, H92 1.48, H90 1.55", "H90": "Si89 1.55, Si1 1.81"}, "loewdin_charges_e": {"Si1": 0.27, "Si5": -0.24, "Si89": 0.67, "H90": -0.12, "mean of all atoms": 0.04}, "gap_eV": {"r²SCAN+rVV10": 0.82, "HSE06-D3(BJ)": 1.19}, "dipole_e_Å": 0.29}, {"state": "the saddle", "is": "a saddle", "energy_eV": -0.03, "lengths_Å": {"Si89–Si5": 3.35, "H90–Si1": 1.85, "Si89–H90": 1.6}, "angles_deg": {"H90–Si89–Si5": 66, "Si89–H90–Si1": 176}, "imaginary_wavenumber_per_cm": 63, "stiff_vibrations_per_cm": [1571, 2193, 2253, 2278], "bonded_neighbours_Å": {"Si1": "H90 1.85, Si14 2.31, Si13 2.34, Si10 2.35", "Si5": "Si14 2.33, Si17 2.36, Si18 2.37", "Si89": "H91 1.47, H93 1.48, H92 1.49, H90 1.60", "H90": "Si89 1.60, Si1 1.85"}, "loewdin_charges_e": {"Si1": 0.21, "Si5": -0.17, "Si89": 0.57, "H90": -0.12, "mean of all atoms": 0.04}, "gap_eV": {"r²SCAN+rVV10": 0.87, "HSE06-D3(BJ)": 1.18}, "dipole_e_Å": 0.07}, {"state": "the path's end", "is": "a minimum", "energy_eV": -2.5, "lengths_Å": {"Si89–Si5": 2.34, "H90–Si1": 1.5, "Si89–H90": 3.95}, "stiff_vibrations_per_cm": [2145, 2201, 2211, 2214], "bonded_neighbours_Å": {"Si1": "H90 1.50, Si10 2.35, Si14 2.35, Si13 2.35", "Si5": "Si89 2.34, Si18 2.35, Si14 2.35, Si17 2.35", "Si89": "H91 1.49, H93 1.49, H92 1.49, Si5 2.34", "H90": "Si1 1.50"}, "loewdin_charges_e": {"Si1": 0.15, "Si5": 0.01, "Si89": 0.4, "H90": -0.05, "mean of all atoms": 0.04}, "gap_eV": {"r²SCAN+rVV10": 1.26, "HSE06-D3(BJ)": 1.68}, "dipole_e_Å": 0.0}]}, "structures": {"about": "Positions in Å of the reacting groups and the atoms that hold them, with the vacuum along +z. The slab is periodic in its plane, so two bonded atoms may be printed a cell apart. The minima and saddles are r²SCAN+rVV10's.", "the path's start": "Si1 0.05 2.24 17.29; Si5 1.92 5.55 18.05; Si10 0.00 -0.06 16.89; Si13 -1.95 3.36 16.87; Si14 1.99 3.48 16.91; Si17 0.11 6.60 16.94; Si18 3.75 6.59 16.96; Si89 0.25 2.64 20.60; H90 0.02 2.31 19.10; H91 -0.43 3.92 20.86; H92 -0.40 1.50 21.28; H93 1.70 2.67 20.80", "the saddle": "Si1 0.07 2.28 17.38; Si5 1.90 5.48 17.92; Si10 0.00 -0.03 16.96; Si13 -1.94 3.35 16.87; Si14 2.00 3.42 16.82; Si17 0.07 6.60 16.93; Si18 3.77 6.60 16.97; Si89 0.65 3.70 20.47; H90 0.33 3.07 19.04; H91 0.11 5.04 20.76; H92 -0.16 2.71 21.23; H93 2.07 3.51 20.81", "the path's end": "Si1 0.00 2.22 17.66; Si5 1.93 5.55 17.67; Si10 0.00 0.00 16.90; Si13 -1.92 3.33 16.91; Si14 1.92 3.33 16.90; Si17 0.00 6.66 16.90; Si18 3.85 6.66 16.90; Si89 1.93 5.54 20.01; H90 0.00 2.20 19.16; H91 1.96 6.93 20.54; H92 0.72 4.85 20.52; H93 3.13 4.82 20.52"}, "run_times": ["relaxations with the learned potential PET-MAD and D3(BJ) (88 atoms): 55 s on 8 vCPUs (AMD EPYC).", "r²SCAN+rVV10 relaxation in our DFT code, with the learned potential PET-MAD choosing the steps, 7 runs (88 to 93 atoms): 64 to 186 s each on 16 vCPUs (AMD EPYC).", "r²SCAN+rVV10 single point in our DFT code, with a search for lower electronic states, 10 runs (88 to 93 atoms): 111 to 273 s each on 16 vCPUs (AMD EPYC).", "search for the step's paths with the learned potential PET-MAD and D3(BJ) (93 atoms): 542 s on 16 vCPUs (AMD EPYC).", "r²SCAN+rVV10 relaxation of a molecule in our DFT code, with the learned potential PET-MAD choosing the steps (5 atoms): 19 s on 8 vCPUs (AMD EPYC).", "r²SCAN+rVV10 single point of a molecule in our DFT code, with a search for lower electronic states (5 atoms): 20 s on 8 vCPUs (AMD EPYC).", "r²SCAN+rVV10 search for saddles and their ends in our DFT code, with the learned potential PET-MAD choosing the steps (93 atoms): 947 s on 16 vCPUs (AMD EPYC).", "rev-vdW-DF2 single point of a molecule in our DFT code, with a search for lower electronic states (5 atoms): 10 s on 8 vCPUs (AMD EPYC).", "RPBE single point of a molecule in our DFT code, with a search for lower electronic states (5 atoms): 6 s on 8 vCPUs (AMD EPYC).", "HSE06-D3(BJ) single point of a molecule in our DFT code, with a search for lower electronic states (5 atoms): 15 s on 8 vCPUs (AMD EPYC).", "rev-vdW-DF2 single point in our DFT code, with a search for lower electronic states (88 atoms): 106 s on 16 vCPUs (AMD EPYC).", "RPBE single point in our DFT code, with a search for lower electronic states (88 atoms): 96 s on 16 vCPUs (AMD EPYC).", "HSE06-D3(BJ) single point in our DFT code, with a search for lower electronic states (88 atoms): 16 s on one H200.", "rev-vdW-DF2 single points on 4 structures in our DFT code, with a search for lower electronic states (93 atoms): 236 s on 16 vCPUs (AMD EPYC).", "RPBE single points on 4 structures in our DFT code, with a search for lower electronic states (93 atoms): 341 s on 16 vCPUs (Intel Xeon).", "HSE06-D3(BJ) single points on 4 structures in our DFT code, with a search for lower electronic states (93 atoms): 56 s on one H100.", "r²SCAN+rVV10 force constants by finite differences in our DFT code, 5 runs (88 to 93 atoms): 650 to 2,298 s each on 16 vCPUs (AMD EPYC).", "r²SCAN+rVV10 force constants by finite differences in our DFT code (5 atoms): 48 s on 8 vCPUs (AMD EPYC)."]}